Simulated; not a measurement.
{"film": "amorphous In–Zn oxide (In:Zn = 2:1)", "defect": "none", "method": "Plane-wave PAW DFT in VASP 6.6.1, with the potentials In_d, Ga_d_GW, Zn, O and H, at 450 eV, in a periodic amorphous cell of about 72 metal atoms, made self-consistent at the one k-point (¼, ¼, ¼). Each run begins with a rough one in PBEsol, which in a charged cell gives a BRMIX warning, as it starts from neutral atoms. Every run is a single point at a structure that r²SCAN relaxed in our DFT code, in a cell that a learned potential had quenched. r²SCAN and LAK are meta-GGAs, and HSE06 is a screened hybrid. A quadrupole coupling, as NMR sees it, is C_Q = eQV_zz/h, where V_zz is the largest principal value in size of the electric field gradient at the nucleus, with the atoms at rest and no spin. η is that tensor's asymmetry, from 0 to 1, and near 1 the sign of C_Q means little. Q is 2.85783 for ²H, −25.58 for ¹⁷O, 772 for ¹¹⁵In, 107 for ⁷¹Ga and 122 for ⁶⁷Zn, in mb (Pyykkö, Mol. Phys. 116, 1328, 2018), the last good to 8%. The cores are frozen, so their polarisation is left out. Semicore r²SCAN frees the s and p shells under the metals' d shells, with their _sv_GW potentials at 520 eV. In, Ga and Zn count as bonded to O within 2.65, 2.35 and 2.5 Å, and to H within 2.45, 2.2 and 2.25, and H to O within 1.3.", "film's_making": "The film is modelled by 8 cubic, periodic and stoichiometric cells of 168 atoms, with no surface and no hydrogen of their own. A learned potential cooled each from a melt, at 30 K/ps from 1,900 to 700 K, at no pressure. Most compositions were cooled more slowly, but those like this one then tend to crystallise. r²SCAN relaxed the cells to zero pressure, though a cube keeps a shear stress of about 1 GPa, and aged them: it put a vacancy (neutral, and +2) or a proton at each O, or a hydride beside each metal atom, relaxed, undid that and relaxed again, and kept any form that was over 0.04 eV lower with no O–O or metal–metal bond. A wider search can still find lower ones. A sputtered or ALD film isn't made so, and its structure may differ.", "known_errors": "Against PySCF's r²SCAN with all electrons in 11 small molecules, the gradients at In, Ga and Zn were on average 10 to 12% too small with the usual potentials, and 2 to 4% with semicore ones, which free the next s and p shells. With either they were about 4% too small at O, and 3% too large at H. In four cells of amorphous InGaZnO₄, semicore potentials raised In's by 10%, Ga's by 9% and Zn's by 4%. No value here is corrected for that. In five defects' cells with the usual potentials, a cutoff of 600 eV or four k-points moved an element's in r²SCAN by under 1% on average. No larger cell was tried, and no second code has repeated a film.", "lab_check": "Against seven measured couplings of Zn, Ga and O in crystalline oxides and hydroxides, r²SCAN's median miss was 20%, which misses our bar of 15%, LAK's 20% and HSE06's 18%. r²SCAN's were 20 to 26% too small at three Ga, 43% at the one Zn, and up to 17% too large at three O. With semicore potentials, which we tried afterwards, its median miss was 18%. We found none at In or H, or in a film.", "series": "Quadrupole couplings: perfect cells of amorphous In–Zn oxide (In:Zn = 2:1)", "cell": {"name": "cell 7", "atoms": "In48 Zn24 O96", "side_Å": 13.01, "film's_density_g/cm³": 6.48}, "¹¹⁵In": {"columns": "the atom (and its neighbours), its shortest and longest bonds in Å, C_Q in MHz in r²SCAN, LAK, HSE06 and semicore r²SCAN, and η in r²SCAN", "rows": ["0 (5 O) 2.06 2.23 -251 -249 -267 -272 0.31", "1 (5 O) 2.04 2.22 176 174 187 199 0.80", "2 (5 O) 2.05 2.25 -198 -195 -209 -205 0.49", "3 (5 O) 2.08 2.25 166 163 173 187 0.15", "4 (6 O) 2.11 2.25 121 119 126 124 0.74", "5 (5 O) 2.05 2.19 196 193 204 217 0.96", "6 (6 O) 2.08 2.37 -258 -256 -271 -262 0.76", "7 (6 O) 2.12 2.34 176 174 182 185 0.55", "8 (6 O) 2.12 2.28 -169 -166 -177 -180 0.26", "9 (5 O) 2.08 2.15 205 204 217 230 0.46", "10 (6 O) 2.11 2.33 191 190 201 203 0.70", "11 (5 O) 2.06 2.15 209 206 221 230 0.40", "12 (5 O) 2.06 2.21 -74 -73 -81 84 0.97", "13 (5 O) 2.06 2.30 214 213 226 236 0.61", "14 (6 O) 2.06 2.53 -269 -267 -285 -289 0.73", "15 (6 O) 2.08 2.41 -219 -219 -230 -228 0.44", "16 (5 O) 2.10 2.16 -128 -126 -135 -142 0.71", "17 (4 O) 2.04 2.09 117 115 125 133 0.64", "18 (6 O) 2.10 2.35 -247 -245 -260 -260 0.62", "19 (6 O) 2.07 2.46 299 -296 -314 325 0.99", "20 (6 O) 2.09 2.55 -163 -161 -171 -169 0.91", "21 (5 O) 2.09 2.22 158 157 166 179 0.98", "22 (6 O) 2.17 2.42 -155 -152 -164 -173 0.69", "23 (6 O) 2.14 2.25 143 142 150 169 0.64", "24 (5 O) 2.07 2.50 196 195 205 211 0.14", "25 (6 O) 2.14 2.40 170 168 181 189 0.30", "26 (6 O) 2.07 2.38 247 245 256 258 0.97", "27 (5 O) 2.08 2.16 -76 -75 -80 -87 0.78", "28 (6 O) 2.13 2.27 155 154 163 166 0.82", "29 (4 O) 2.00 2.14 -352 -350 -375 -376 0.50", "30 (6 O) 2.08 2.41 -327 -326 -346 -350 0.54", "31 (6 O) 2.09 2.42 218 217 229 236 0.65", "32 (5 O) 2.02 2.30 -212 -211 -225 -229 0.51", "33 (5 O) 2.05 2.23 -152 -151 -164 -170 0.44", "34 (5 O) 2.08 2.29 -137 -136 -147 -156 0.59", "35 (6 O) 2.15 2.25 -97 -95 -102 -111 0.62", "36 (4 O) 2.00 2.15 -249 -245 -264 -270 0.91", "37 (6 O) 2.07 2.38 -233 -231 -246 -240 0.21", "38 (5 O) 2.12 2.18 290 286 305 326 0.38", "39 (6 O) 2.11 2.51 150 148 158 173 0.91", "40 (4 O) 2.05 2.08 171 170 181 179 0.86", "41 (6 O) 2.10 2.32 -160 -159 -169 175 0.91", "42 (5 O) 2.07 2.23 228 226 241 265 0.94", "43 (6 O) 2.13 2.41 135 134 143 147 0.78", "44 (5 O) 2.11 2.17 181 179 191 208 0.49", "45 (5 O) 2.06 2.14 148 147 156 167 0.47", "46 (5 O) 2.04 2.32 268 265 281 295 0.78", "47 (6 O) 2.11 2.40 -141 -140 -150 -148 0.56"], "mean_size_of_C_Q_MHz": {"all": {"r²SCAN": 192, "LAK": 190, "HSE06": 202, "semicore r²SCAN": 209}, "the 4 with 4 O": {"r²SCAN": 222, "LAK": 220, "HSE06": 236, "semicore r²SCAN": 240}, "the 21 with 5 O": {"r²SCAN": 184, "LAK": 182, "HSE06": 194, "semicore r²SCAN": 205}, "the 23 with 6 O": {"r²SCAN": 193, "LAK": 192, "HSE06": 203, "semicore r²SCAN": 207}}}, "⁶⁷Zn": {"columns": "the atom (and its neighbours), its shortest and longest bonds in Å, C_Q in MHz in r²SCAN, LAK, HSE06 and semicore r²SCAN, and η in r²SCAN", "rows": ["48 (5 O) 2.02 2.37 14.1 14.4 14.2 15.2 0.58", "49 (4 O) 1.90 2.09 -21.0 -21.2 -21.8 -21.7 0.86", "50 (5 O) 1.93 2.24 -21.7 -22.1 -22.4 -21.1 0.17", "51 (4 O) 1.89 2.00 21.2 21.7 21.7 21.6 0.76", "52 (5 O) 1.99 2.20 -21.0 -21.5 -21.7 -21.1 0.83", "53 (4 O) 1.94 2.00 16.0 16.3 16.5 16.0 0.92", "54 (4 O) 1.95 2.14 32.9 33.5 33.2 35.2 0.57", "55 (4 O) 1.90 2.05 34.1 34.8 34.4 35.8 0.39", "56 (4 O) 1.90 2.09 -24.9 -25.0 -26.5 -25.9 0.27", "57 (5 O) 1.95 2.32 -10.1 -10.4 -10.6 -9.6 0.23", "58 (4 O) 1.97 2.04 13.9 14.3 14.2 14.7 0.49", "59 (4 O) 1.91 2.05 -13.5 -13.8 -14.0 -14.2 0.66", "60 (5 O) 2.00 2.20 -12.6 -12.9 -12.7 -13.0 0.46", "61 (5 O) 1.99 2.24 11.5 11.7 11.6 12.3 0.79", "62 (5 O) 1.97 2.24 -8.7 -9.0 -9.1 -9.0 0.14", "63 (5 O) 1.86 2.39 -30.9 -31.3 -32.2 -31.5 0.56", "64 (5 O) 2.02 2.12 18.4 19.0 18.4 18.9 0.39", "65 (4 O) 1.90 2.11 22.3 22.7 -22.8 22.7 0.97", "66 (4 O) 1.92 2.04 18.1 18.4 18.5 18.1 0.51", "67 (4 O) 1.94 2.16 24.4 25.0 24.9 25.6 0.62", "68 (4 O) 1.88 1.99 -21.6 -21.8 -22.9 -22.4 0.72", "69 (4 O) 1.89 2.17 27.6 28.2 28.3 28.0 0.96", "70 (4 O) 1.90 1.99 19.3 19.8 19.7 19.7 0.43", "71 (4 O) 1.89 2.03 -17.5 -17.6 -18.2 -17.9 0.29"], "mean_size_of_C_Q_MHz": {"all": {"r²SCAN": 19.9, "LAK": 20.3, "HSE06": 20.4, "semicore r²SCAN": 20.5}, "the 15 with 4 O": {"r²SCAN": 21.9, "LAK": 22.3, "HSE06": 22.5, "semicore r²SCAN": 22.6}, "the 9 with 5 O": {"r²SCAN": 16.6, "LAK": 16.9, "HSE06": 17.0, "semicore r²SCAN": 16.9}}}, "¹⁷O": {"columns": "the atom (and its neighbours), its shortest and longest bonds in Å, C_Q in MHz in r²SCAN, LAK, HSE06 and semicore r²SCAN, and η in r²SCAN", "rows": ["72 (InZn3) 1.96 2.12 -3.18 -3.08 -3.25 -3.15 0.18", "73 (In4) 2.13 2.41 1.87 1.74 1.99 1.86 0.51", "74 (In3) 2.07 2.16 3.43 3.17 3.65 3.43 0.81", "75 (In2Zn2) 1.92 2.23 1.98 1.91 2.12 1.98 0.66", "76 (In3Zn) 2.04 2.28 -1.34 -1.17 -1.50 -1.33 0.22", "77 (In2Zn2) 1.94 2.24 -2.36 -2.20 -2.49 -2.35 0.86", "78 (In3Zn) 2.10 2.30 1.37 1.35 1.37 1.36 0.63", "79 (In4) 2.09 2.35 2.31 2.18 2.43 2.28 0.84", "80 (In2Zn2) 2.04 2.24 1.82 1.78 1.85 1.81 0.77", "81 (In4) 2.15 2.28 2.28 2.18 2.36 2.26 0.41", "82 (In4) 2.11 2.24 3.45 3.28 3.62 3.44 0.26", "83 (In3) 2.08 2.17 5.55 5.21 5.82 5.54 0.52", "84 (In3Zn) 1.89 2.27 -2.20 -2.00 -2.38 -2.20 0.61", "85 (In3Zn) 2.09 2.46 2.34 2.17 2.51 2.34 0.66", "86 (In4) 2.13 2.40 2.11 2.00 2.21 2.10 0.51", "87 (In3Zn) 1.98 2.11 1.75 1.64 1.86 1.74 0.70", "88 (In2Zn2) 1.91 2.24 2.39 2.24 2.50 2.39 0.53", "89 (In2Zn) 1.86 2.09 4.71 4.38 4.99 4.72 0.20", "90 (In3Zn) 2.11 2.22 2.85 2.64 3.08 2.84 0.74", "91 (In3Zn) 1.90 2.40 0.81 0.83 0.88 0.82 0.54", "92 (In3Zn) 2.09 2.38 3.83 3.59 4.06 3.82 0.55", "93 (In2Zn2) 1.89 2.32 2.68 2.57 2.79 2.67 0.34", "94 (In3Zn) 2.04 2.23 2.29 2.11 2.46 2.28 0.54", "95 (InZn3) 1.96 2.12 2.43 -2.27 2.56 2.42 0.99", "96 (In2Zn2) 2.04 2.31 -2.95 -2.76 -3.18 -2.95 0.71", "97 (In4) 2.11 2.24 1.53 1.44 1.59 1.51 0.61", "98 (In3Zn) 2.09 2.28 2.12 2.04 2.23 2.11 0.82", "99 (In3) 2.09 2.12 5.69 5.32 6.00 5.69 0.46", "100 (In3) 2.00 2.11 4.61 4.22 4.91 4.60 0.70", "101 (In2Zn2) 1.90 2.25 1.75 1.58 1.85 1.74 0.23", "102 (InZn3) 1.93 2.35 0.53 0.51 0.54 0.53 0.87", "103 (In3Zn) 2.00 2.55 2.75 2.68 2.87 2.74 0.30", "104 (In2Zn2) 2.01 2.42 -4.46 -4.18 -4.70 -4.44 0.26", "105 (In2Zn2) 1.95 2.51 2.41 2.27 2.51 2.39 0.07", "106 (In2Zn) 1.99 2.09 -2.93 -2.72 -3.10 -2.94 0.72", "107 (In2Zn2) 2.00 2.09 -2.09 -1.91 -2.27 -2.07 0.66", "108 (In2Zn2) 1.95 2.18 3.03 2.92 3.13 3.01 0.27", "109 (In2Zn2) 1.97 2.11 -1.57 -1.44 -1.75 -1.57 0.95", "110 (In2Zn2) 1.90 2.34 -1.73 -1.69 -1.72 -1.72 0.57", "111 (In3Zn) 2.00 2.32 -3.02 -2.87 -3.21 -3.00 0.82", "112 (In2Zn2) 1.95 2.15 1.74 1.64 1.87 1.72 0.56", "113 (InZn2) 1.94 2.08 6.28 5.93 6.49 6.27 0.03", "114 (In4) 2.09 2.35 -2.42 -2.25 -2.53 -2.40 0.70", "115 (In2Zn) 1.98 2.25 3.73 3.50 3.94 3.72 0.50", "116 (In2Zn2) 1.94 2.22 1.96 1.86 2.06 1.96 0.09", "117 (In3Zn) 2.05 2.26 3.54 3.37 3.71 3.52 0.38", "118 (In4) 2.10 2.19 1.60 1.48 1.74 1.59 0.81", "119 (In3Zn) 2.01 2.25 2.55 2.41 2.69 2.54 0.29", "120 (In2Zn2) 2.00 2.23 -2.64 -2.43 -2.80 -2.61 0.84", "121 (In2Zn) 1.90 2.08 5.30 4.83 5.57 5.29 0.76", "122 (In3Zn) 1.97 2.37 -3.64 -3.45 -3.87 -3.65 0.86", "123 (In3Zn) 1.95 2.25 -1.93 -1.76 -2.13 -1.93 0.53", "124 (In3) 2.14 2.18 4.30 3.95 4.60 4.30 0.83", "125 (In3) 2.04 2.17 2.86 2.47 3.16 2.86 0.46", "126 (In2Zn2) 2.03 2.16 -2.89 -2.65 -3.14 -2.89 0.18", "127 (In4) 2.13 2.41 1.14 1.07 1.21 1.14 0.45", "128 (In2Zn2) 2.01 2.38 3.16 2.98 3.28 3.16 0.09", "129 (In3Zn) 2.11 2.17 2.23 2.14 2.39 2.23 0.44", "130 (In3Zn) 1.89 2.53 -2.03 -1.85 -2.20 -2.02 0.76", "131 (In4) 2.06 2.34 -2.21 -2.02 -2.35 -2.18 0.94", "132 (In4) 2.12 2.22 3.22 2.98 3.47 3.21 0.74", "133 (In2Zn2) 2.02 2.19 -1.91 -1.72 -2.07 -1.89 0.51", "134 (In3Zn) 1.99 2.33 -2.92 -2.72 -3.13 -2.92 0.37", "135 (In3) 2.04 2.06 4.87 4.46 5.20 4.88 0.53", "136 (In2Zn2) 1.96 2.42 -1.64 -1.53 -1.77 -1.64 0.66", "137 (In3Zn) 2.07 2.32 -3.85 -3.65 -4.07 -3.83 0.59", "138 (In3Zn) 1.97 2.33 1.02 0.94 1.11 1.01 0.72", "139 (In4) 2.15 2.22 -1.20 -1.06 -1.30 -1.20 0.95", "140 (In3) 2.08 2.14 4.83 4.53 5.07 4.82 0.58", "141 (In3Zn) 2.02 2.38 4.23 4.02 4.34 4.20 0.09", "142 (InZn3) 2.00 2.09 4.19 4.01 4.31 4.17 0.67", "143 (In3) 2.02 2.13 4.17 3.80 4.43 4.16 0.78", "144 (In2Zn2) 1.88 2.24 -1.27 -1.24 -1.30 -1.26 0.58", "145 (In2Zn2) 1.93 2.32 -3.41 -3.20 -3.61 -3.41 0.48", "146 (In2Zn) 2.06 2.11 -1.75 -1.61 -1.89 -1.73 0.55", "147 (In3Zn) 2.11 2.39 2.92 2.66 3.17 2.92 0.64", "148 (InZn2) 1.90 2.19 -2.05 -1.86 -2.23 -2.05 0.46", "149 (In3) 2.07 2.09 4.35 3.99 4.64 4.35 0.48", "150 (InZn3) 1.94 2.20 3.74 3.50 3.92 3.73 0.17", "151 (In3) 2.05 2.09 3.00 2.72 3.24 2.99 0.62", "152 (In2Zn2) 1.99 2.37 3.47 3.22 3.71 3.46 0.73", "153 (In4) 2.19 2.29 -1.98 -1.85 -2.12 -1.98 0.84", "154 (In2Zn2) 1.94 2.24 -1.91 -1.86 -2.05 -1.90 0.59", "155 (In3Zn) 1.94 2.50 -2.36 -2.20 -2.55 -2.36 0.58", "156 (In2Zn2) 1.97 2.23 2.38 2.37 2.42 2.36 0.47", "157 (In4) 2.06 2.30 1.84 1.80 1.88 1.83 0.87", "158 (In3Zn) 2.04 2.41 -3.30 -3.12 -3.42 -3.28 0.98", "159 (In3Zn) 2.11 2.26 2.63 2.41 2.85 2.64 0.48", "160 (In3) 2.15 2.19 2.98 2.81 3.15 2.97 0.57", "161 (In2Zn2) 2.02 2.22 2.47 2.23 2.67 2.46 0.25", "162 (In3Zn) 2.09 2.24 3.82 3.64 3.99 3.80 0.63", "163 (In4) 2.12 2.26 -0.74 -0.72 -0.76 -0.73 0.71", "164 (In3Zn) 2.04 2.28 2.62 2.45 2.69 2.60 0.33", "165 (In3) 2.06 2.15 4.01 3.70 4.29 3.99 0.27", "166 (In3Zn) 2.12 2.27 -2.74 -2.61 -2.82 -2.72 0.59", "167 (In4) 2.14 2.33 -1.55 -1.53 -1.63 -1.54 0.86"], "mean_size_of_C_Q_MHz": {"all": {"r²SCAN": 2.75, "LAK": 2.57, "HSE06": 2.91, "semicore r²SCAN": 2.74}, "the 20 with 3 metals": {"r²SCAN": 4.07, "LAK": 3.76, "HSE06": 4.32, "semicore r²SCAN": 4.07}, "the 76 with 4 metals": {"r²SCAN": 2.4, "LAK": 2.26, "HSE06": 2.54, "semicore r²SCAN": 2.39}}}, "run_times": ["r²SCAN ground state, with core levels and field gradients, in VASP (168 atoms): 639 s on 16 vCPUs (AMD EPYC).", "LAK ground state, with core levels and field gradients, in VASP (168 atoms): 770 s on 16 vCPUs (Intel Xeon).", "HSE06 ground state, with core levels and field gradients, in VASP (168 atoms): 2,615 s on 16 vCPUs (AMD EPYC).", "semicore r²SCAN ground state, with core levels and field gradients, in VASP (168 atoms): 2,768 s on 16 vCPUs (Intel Xeon)."]}